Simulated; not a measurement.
{"formula": "NbCrNi", "space_group": "Amm2", "property": "electric field gradients and quadrupole couplings", "method": {"name": "r²SCAN", "program": "our DFT code", "known_error": "In our tests on 74 crystals, none a known magnet or with a U, 83 quadrupole couplings lay typically 10% from the measured ones, but small ones can be far off, and in four salts with nearly degenerate d orbitals Fe's Mössbauer splittings were mostly 1.6 to 3 times too large."}, "notes": ["The gradients are for atoms at rest. Vzz is the tensor's principal value of largest size. A coupling is the size of eQVzz/h, for the isotope's tabulated quadrupole moment Q (Stone, IAEA, INDC(NDS)-0833, 2021). A site's number counts its element's sites in the structure's order.", "The remaining notes are on the crystal's structure and ground state.", "r²SCAN puts the magnetic metals Cr, Fe and Co too low in energy beside many of their compounds, so one that has been made can seem unstable, most of all where that element is among its competing phases.", "r²SCAN can give a metal moments that are too large, or that the real one lacks, and can choose the wrong order."], "caution": "Some of these results are doubtful; see the notes after them.", "values": {"sites": {"Nb1": {"Vzz_1e21_V_per_m2": 1.35, "asymmetry": 0.82, "Vzz_axis": "at 38° to its shortest bond (to Ni)", "isotope": "93Nb", "quadrupole_coupling_size_MHz": 10.5, "highest_NQR_line_MHz": 1.64}, "Nb2": {"Vzz_1e21_V_per_m2": -2.75, "asymmetry": 0.49, "Vzz_axis": "at 55° to its shortest bond (to Ni)", "isotope": "93Nb", "quadrupole_coupling_size_MHz": 21.3, "highest_NQR_line_MHz": 3.48}, "Cr1": {"Vzz_1e21_V_per_m2": -1.49, "asymmetry": 0.78, "isotope": "53Cr", "quadrupole_coupling_size_MHz": 5.41, "highest_NQR_line_MHz": 2.97}, "Cr2": {"Vzz_1e21_V_per_m2": 1.71, "asymmetry": 0.36, "isotope": "53Cr", "quadrupole_coupling_size_MHz": 6.21, "highest_NQR_line_MHz": 3.17}, "Ni1": {"Vzz_1e21_V_per_m2": 1.15, "asymmetry": 0.09, "isotope": "61Ni", "quadrupole_coupling_size_MHz": 4.5, "highest_NQR_line_MHz": 2.26}, "Ni2": {"Vzz_1e21_V_per_m2": -1.43, "asymmetry": 0.42, "isotope": "61Ni", "quadrupole_coupling_size_MHz": 5.6, "highest_NQR_line_MHz": 2.88}, "Ni3": {"Vzz_1e21_V_per_m2": 1.45, "asymmetry": 0.53, "isotope": "61Ni", "quadrupole_coupling_size_MHz": 5.69, "highest_NQR_line_MHz": 2.98}}}, "structure": {"cell": {"a": 7.982, "b": 4.821, "c": 8.485}, "sites": [["Nb", "4c", 0.1884, 0, 0], ["Nb", "4c", 0.3163, 0, 0.3305], ["Cr", "4c", 0.2571, 0, 0.6628], ["Cr", "4d", 0, 0.2556, 0.7516], ["Ni", "2a", 0, 0, 0.4984], ["Ni", "2b", 0.5, 0, 0.834], ["Ni", "4e", 0.5, 0.2447, 0.079]], "relaxed_in": "r²SCAN", "starting_structure": "a calculated one from the Materials Project"}, "ground_state": {"method": "r²SCAN", "program": "our DFT code", "energy_above_hull_meV_per_atom": 120, "magnetic_order": "ferrimagnetic", "kind_of_order_is_decided_in_this_method": false}, "notes_on_the_results": {"notes": ["By Löwdin's projections, Nb1's d orbitals hold 4.34 electrons, and dxy + dx²−y² − (dxz + dyz)/2 − dz² is −0.01, with z along the axis of Vzz; Nb2's d orbitals hold 4.37 electrons, and dxy + dx²−y² − (dxz + dyz)/2 − dz² is −0.10, with z along the axis of Vzz. These counts move charge from anions to cations, so they compare only between sites with like neighbours, and to about 0.03 electron. A positive imbalance makes Vzz more positive, but uneven p orbitals, which aren't counted, often outweigh it.", "The gradient at Ni1, Ni2 and Ni3 is less sure than the known error says. In our repeats of gradients over 0.3 × 10²¹ V/m² that passed our other checks, our DFT code's and VASP's sizes differed by over a quarter at 17 of 48 sites of Ni and 12 of 44 of Ir, against 4% of all others.", "At Cr1, Cr2, Ni1, Ni2 and Ni3, a coarser mesh of k-points may change the gradient by up to a quarter, or by 0.04 × 10²¹ V/m² where it is small.", "The gradients are those of the magnetic state, whose order, uneven filling of the orbitals or slight distortion can give a site a gradient or an asymmetry that the structure's symmetry forbids. Where it makes a site's atoms differ, the largest is given. Vzz runs from +0.42 to +1.71 at Cr2 and from +1.36 to +1.45 at Ni3. An NQR line leaves out the hyperfine field of that order, which would split it.", "Where the asymmetry is near 1, Vzz's sign and axis say little.", "The remaining notes are on the crystal's structure and ground state.", "The magnetic order is undecided, since the lowest states are too close to rank with confidence.", "In its magnetic order, a distortion shifts atoms by up to 0.07 Å, which is averaged out in the structure that is given."]}, "run_times": {"this_property": ["Our DFT code, r²SCAN single point with electric field gradients, 2 runs (12 atoms, spin-polarised): 3.0 min (600 k-points) and 5.0 min (1,200 k-points) on 16 vCPUs (AMD EPYC).", "Our DFT code, r²SCAN single point (12 atoms, 600 k-points, spin-polarised): 3.3 min on 16 vCPUs (AMD EPYC).", "Together these used 3.0 vCPU-hours."]}}